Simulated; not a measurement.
{"formula": "Mn3IrTe8", "space_group": "R-3m", "property": "relaxed structure and formation energy", "method": {"name": "r²SCAN+rVV10", "program": "dft", "known_error": "On layered crystals in our tests, it missed measured formation enthalpies by 0.08 eV per atom and volumes by 1.9% on average. Its competing phases and elements may have used any of our builds. Put on one zero, their energies agreed within 0.13 meV per atom in nine of ten, but about one magnetic run in fifty ended in another state."}, "notes": ["The values with spin–orbit coupling rest on a further run, with no atom moved and the spins started along c. All the others leave it out.", "The hull is built from a list of measured and predicted phases of these elements, in the same method. Most of those were relaxed by a learned potential and then loosely by DFT, which in a few left the potential's cell as it was.", "In our tests the cohesive energies of 22 transition metals missed by 0.4 eV per atom on average, and a compound carries its elements' errors in proportion.", "The states at the Fermi level are averaged over about 0.1 eV.", "A label such as Te1 counts that element's sites, in the structure's order.", "The formation energy is relative to antiferromagnetic δ-Mn (lower in r²SCAN+rVV10 than its usual form), fcc Ir and trigonal Te.", "Our list of phases has no other structure of this formula, so none was compared.", "r²SCAN+rVV10 can give a metal moments that are too large, or that the real one lacks, and can choose the wrong order."], "structure": {"cell": {"a": 7.696, "c": 18.734}, "sites": [["Mn", "9d", 0.5, 0, 0.5], ["Ir", "3b", 0, 0, 0.5], ["Te", "6c", 0, 0, 0.2482], ["Te", "18h", 0.164, 0.836, 0.5809]], "relaxed_in": "r²SCAN+rVV10", "before_relaxation": {"source": "a calculated one from the Alexandria database", "space_group": "R-3m", "cell": {"a": 7.677, "c": 19.221}, "sites": [["Mn", "9d", 0.5, 0, 0.5], ["Ir", "3b", 0, 0, 0.5], ["Te", "6c", 0, 0, 0.246], ["Te", "18h", 0.1658, 0.8342, 0.5793]]}}, "values": {"formation_energy_eV_per_atom": -0.351, "energy_above_hull_meV_per_atom": 44, "cohesive_energy_eV_per_atom": 3.52, "band_gap_eV": 0.0, "states_at_fermi_level_per_eV_per_atom": 0.43, "unenhanced_sommerfeld_coefficient_mJ_per_K2_per_mol_of_atoms": 1.0, "density_g_per_cm3": 7.14, "volume_Å3_per_atom": 26.69, "magnetic_order": "ferromagnetic", "kind_of_order_is_decided_in_this_method": true, "net_moment_μB_per_formula_unit": 8.71, "formation_energy_with_spin_orbit_eV_per_atom": -0.353, "band_gap_with_spin_orbit_eV": 0.0, "states_at_fermi_level_with_spin_orbit_per_eV_per_atom": 0.4, "dimensions_of_bonding": 2, "is_polar": false, "nearest_neighbours_Å": {"Ir–Te": 2.66, "Mn–Te": 2.7}, "neighbours": {"Mn": "6 Te at 2.70 Å [MnTe₆ octahedron]", "Ir": "6 Te at 2.66 Å [IrTe₆ octahedron]", "Te1": "3 Mn at 2.70 Å", "Te2": "1 Ir at 2.66 Å and 2 Mn at 2.70 Å"}, "shortest_distances_of_other_pairs_Å": {"Mn–Mn": 3.85, "Mn–Ir": 3.85}, "lowest_mixture_of_other_formulas": [{"formula": "MnTe2", "space_group": "P-3m1", "share_of_atoms": 0.5, "formation_energy_eV_per_atom": -0.41, "structure_is_by_analogy": true}, {"formula": "IrTe3", "space_group": "P2_1/c", "share_of_atoms": 0.333, "formation_energy_eV_per_atom": -0.284, "structure_is_by_analogy": true}, {"formula": "MnTe", "space_group": "P4/nmm", "share_of_atoms": 0.167, "formation_energy_eV_per_atom": -0.568, "structure_is_from": "our own calculations"}], "energy_above_that_mixture_meV_per_atom": 44}, "notes_on_the_results": {"notes": ["DFT reaches this structure both by itself and after a learned potential has taken the relaxation's first steps. No distortion of lower symmetry was looked for, except any that an order of spins or orbitals brings, so the crystal may be unstable against one.", "Through its 6 Te, Mn shares edges with 4 Mn and 2 Ir. Through its 6 Te, Ir shares edges with 6 Mn.", "The strongest bonds, judged by their lengths, form layers, and the shortest contact between those is Te–Te at 3.88 Å.", "The MnTe₂ in the mixture lies 5 meV per atom below a measured form, which is in space group Pa-3 (COD 1011352).", "The MnTe in the mixture lies 12 meV per atom below its usual form, which is in space group P6_3/mmc (COD 1537607)."]}, "run_times": {"relaxation_and_ground_state": ["The learned potential PET-OMat, first guess at the structure, which DFT may not use (12 atoms): 10 s on 4 vCPUs (AMD EPYC).", "r²SCAN+rVV10 single point, 2 runs (12 atoms, 3×3×3 k-mesh, spin-polarised): 14 to 17 s each on 4 vCPUs (AMD EPYC).", "r²SCAN+rVV10 single point, 11 runs (spin-polarised, light settings): from 8 s (12 atoms, 5×5×5 k-mesh) to 67 s (48 atoms, 64 k-points) on 16 vCPUs (AMD EPYC), summing to 4.8 min.", "r²SCAN+rVV10 relaxation, 7 runs (spin-polarised): from 13 s (12 atoms, 5×5×5 k-mesh, 2 steps) to 61 s (24 atoms, 200 k-points, 4 steps) on 16 vCPUs (AMD EPYC), summing to 3.3 min.", "r²SCAN+rVV10 single point with band energies (12 atoms, 400 k-points, bands at 101 k-points, spin-polarised): 36 s on 16 vCPUs (AMD EPYC).", "r²SCAN+rVV10 single point with density of states (12 atoms, 4×4×4 k-mesh, 8×8×8 k-mesh for the density of states, spin-polarised): 19 s on 16 vCPUs (AMD EPYC).", "r²SCAN+rVV10+SOC single point with density of states (12 atoms, 4×4×4 k-mesh, 8×8×8 k-mesh for the density of states): 43 s on 16 vCPUs (AMD EPYC).", "Together these used 2.7 vCPU-hours."]}}